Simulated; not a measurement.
{"formula": "C11H11ClN2Sn", "space_group": "P-1", "property": "relaxed structure and formation energy", "method": {"name": "r²SCAN+rVV10", "program": "dft", "known_error": "On molecular and organic crystals with hydrogen in our tests, none with a Hubbard U, it put 14 formation energies 0.1 eV per atom below their measured enthalpies, and made volumes 5% too small, on average. Its competing phases and elements may have used any of our builds. Put on one zero, their energies agreed within 0.13 meV per atom in nine of ten, but about one magnetic run in fifty ended in another state."}, "notes": ["The values with spin–orbit coupling rest on a further run, with no atom moved. All the others leave it out.", "The hull is built from a list of measured and predicted phases of these elements, in the same method. Most of those were relaxed by a learned potential and then loosely by DFT, which in a few left the potential's cell as it was.", "The formation energy leaves out zero-point energy, which matters with so much hydrogen.", "The cohesive energy is relative to free atoms, and not to free molecules.", "An organic compound can lie far above the hull and still keep, since its bonds change only over high barriers.", "The groups are judged by their atoms' distances, and leave out bonds to metals.", "A label such as N1 counts that element's sites, in the structure's order.", "Our list of phases has no other structure of this formula, so none was compared.", "In a crystal of molecules, the gap in r²SCAN+rVV10 was typically 35 to 45% narrower than by G₀W₀ in our tests."], "structure": {"cell": {"a": 7.957, "b": 9.047, "c": 8.903, "alpha": 112.59, "beta": 105.23, "gamma": 96.32}, "sites": [["N", "2i", 0.1321, 0.4099, 0.3007], ["N", "2i", 0.1746, 0.7083, 0.5496], ["H", "2i", 0.0091, 0.2479, 0.0449], ["H", "2i", 0.0073, 0.9714, 0.6302], ["H", "2i", 0.1634, 0.0275, 0.0702], ["H", "2i", 0.185, 0.0928, 0.825], ["H", "2i", 0.2182, 0.0522, 0.6261], ["H", "2i", 0.3744, 0.9232, 0.9663], ["H", "2i", 0.3801, 0.0834, 0.3571], ["H", "2i", 0.404, 0.4947, 0.8718], ["H", "2i", 0.4297, 0.349, 0.6066], ["H", "2i", 0.4101, 0.4195, 0.1639], ["H", "2i", 0.4748, 0.3021, -0.013], ["Sn", "2i", 0.0051, 0.6157, 0.2832], ["C", "2i", 0.1031, 0.2642, 0.1664], ["C", "2i", 0.1521, 0.9987, 0.6934], ["C", "2i", 0.1886, 0.1433, 0.1813], ["C", "2i", 0.2135, 0.8499, 0.6946], ["C", "2i", 0.2449, 0.442, 0.4602], ["C", "2i", 0.261, 0.5989, 0.5945], ["C", "2i", 0.3087, 0.175, 0.3421], ["C", "2i", 0.3231, 0.8317, 0.8339], ["C", "2i", 0.3359, 0.3231, 0.4819], ["C", "2i", 0.3568, 0.6742, 0.7725], ["C", "2i", 0.4751, 0.6084, 0.878], ["Cl", "2i", 0.2547, 0.7193, 0.1987]], "relaxed_in": "r²SCAN+rVV10", "before_relaxation": {"source": "a measured one from the Crystallography Open Database", "space_group": "P-1", "cell": {"a": 8.093, "b": 9.105, "c": 9.124, "alpha": 112.29, "beta": 105.46, "gamma": 96.8}, "sites": [["N", "2i", 0.1349, 0.4102, 0.3032], ["N", "2i", 0.1796, 0.7064, 0.548], ["H", "2i", 0.0275, 0.2461, 0.0631], ["H", "2i", 0.0294, 0.9687, 0.6408], ["H", "2i", 0.1716, 0.0464, 0.0873], ["H", "2i", 0.1961, 0.0827, 0.8055], ["H", "2i", 0.2109, 0.0368, 0.6227], ["H", "2i", 0.366, 0.9058, 0.9428], ["H", "2i", 0.3685, 0.0947, 0.3529], ["H", "2i", 0.4001, 0.4968, 0.8557], ["H", "2i", 0.412, 0.3403, 0.5867], ["H", "2i", 0.4271, 0.4122, 0.1583], ["H", "2i", 0.4965, 0.3208, 0.0072], ["Sn", "2i", 0.0107, 0.6162, 0.2888], ["C", "2i", 0.1076, 0.2656, 0.1697], ["C", "2i", 0.1586, 0.997, 0.6901], ["C", "2i", 0.1919, 0.1462, 0.1831], ["C", "2i", 0.2193, 0.8477, 0.6921], ["C", "2i", 0.2461, 0.4395, 0.4594], ["C", "2i", 0.2626, 0.5965, 0.5932], ["C", "2i", 0.308, 0.1749, 0.3407], ["C", "2i", 0.3234, 0.827, 0.8285], ["C", "2i", 0.3345, 0.3207, 0.479], ["C", "2i", 0.3545, 0.6696, 0.7681], ["C", "2i", 0.4675, 0.6026, 0.8737], ["Cl", "2i", 0.25, 0.7172, 0.1995]]}}, "values": {"formation_energy_eV_per_atom": -0.112, "energy_above_hull_meV_per_atom": 156, "cohesive_energy_eV_per_atom": 4.91, "band_gap_eV": 2.18, "gap_is_direct": false, "least_direct_gap_eV": 2.2, "density_g_per_cm3": 1.95, "volume_Å3_per_atom": 10.67, "magnetic_order": "none", "formation_energy_with_spin_orbit_eV_per_atom": -0.111, "band_gap_with_spin_orbit_eV": 2.18, "least_direct_gap_with_spin_orbit_eV": 2.2, "covalent_groups_of_non_metals_per_formula_unit": {"C11H11N2": 1}, "dimensions_of_bonding": 0, "is_polar": false, "nearest_neighbours_Å": {"H–C": 1.08, "N–C": 1.34, "C–C": 1.38, "N–Sn": 2.17, "Sn–Cl": 2.51}, "neighbours": {"N1 and N2": "2 C at 1.34 to 1.39 Å (108 to 121° apart) and 1 Sn at 2.17 to 2.25 Å", "H1, H2, H3, H4, H5, H6, H7, H8, H9, H10 and H11": "1 C at 1.08 to 1.10 Å", "Sn": "2 N at 2.17 and 2.25 Å (74° apart) and 1 Cl at 2.51 Å [distorted SnN₂Cl trigonal pyramid]", "C1": "1 H at 1.09 Å, 1 N at 1.34 Å and 1 C at 1.38 Å (N–C–C 122°)", "C2 and C11": "3 H at 1.09 to 1.10 Å and 1 C at 1.49 Å", "C3, C7, C8 and C9": "1 H at 1.08 Å and 2 C at 1.38 to 1.41 Å (C–C–C 108 to 120°)", "C4, C5 and C6": "1 N at 1.35 to 1.39 Å and 2 C at 1.40 to 1.49 Å", "C10": "3 C (1 at 1.40, 1 at 1.41 and 1 at 1.49 Å)", "Cl": "1 Sn at 2.51 Å"}, "lowest_mixture_of_other_formulas": [{"formula": "C", "share_of_atoms": 0.385}, {"formula": "NH4Cl", "space_group": "P-43m", "share_of_atoms": 0.231, "formation_energy_eV_per_atom": -0.706, "structure_is_from": "the Materials Project"}, {"formula": "CH4", "space_group": "I-43m", "share_of_atoms": 0.192, "formation_energy_eV_per_atom": -0.258, "structure_is_from": "the Materials Project"}, {"formula": "NH3", "space_group": "P2_13", "share_of_atoms": 0.154, "formation_energy_eV_per_atom": -0.365, "structure_is_from": "the Materials Project"}, {"formula": "Sn", "share_of_atoms": 0.038}], "energy_above_that_mixture_meV_per_atom": 156}, "measured": ["Measured at 100 K: a = 8.093 Å, b = 9.105 Å, c = 9.124 Å, α = 112.29°, β = 105.46° and γ = 96.80° (Pahar et al., Dalton Transactions, 2021; COD 7708784). The relaxed volume is 4.5% smaller. In the measured cell, the relaxed fractional coordinates put every atom but H within 0.07 Å of its measured place, and every H within 0.22 Å. A measured place of H is often rough, above all where it was found with X-rays, which hardly see H and put it too near the atom that it is bonded to."], "notes_on_the_results": {"notes": ["DFT reaches this structure both by itself and after a learned potential has taken the relaxation's first steps. No distortion of lower symmetry was looked for, except any that an order of spins or orbitals brings, so the crystal may be unstable against one.", "The strongest bonds, judged by their lengths, form separate SnC₁₁N₂H₁₁Cl groups, and the shortest contact between those is H–H at 2.10 Å. Between atoms other than H it is C–C at 3.31 Å.", "The formation energy is relative to N₂ molecules, H₂ molecules, grey Sn, graphite and Cl₂ molecules.", "No moments survive from a start with parallel spins.", "The band gap is indirect, from the zone-boundary point k = (0, 0.5, 0) to the zone-boundary point k = (0, 0.5, −0.5). The least direct gap lies at the zone-boundary point k = (0, 0.5, −0.5). Here k is in the reciprocal axes of the conventional cell."]}, "run_times": {"relaxation_and_ground_state": ["The learned potential PET-MAD, first guess at the structure, which DFT may not use (52 atoms): 30 s on 4 vCPUs (AMD EPYC).", "r²SCAN+rVV10 single point, 3 runs (52 atoms): from 8 s (12 k-points) to 21 s (3×3×3 k-mesh, spin-polarised) on 16 vCPUs (Intel Xeon), summing to 43 s.", "r²SCAN+rVV10 relaxation, 4 runs (52 atoms): from 11 s (3×3×3 k-mesh, 2 steps) to 52 s (3×3×3 k-mesh, 14 steps) on 16 vCPUs, summing to 96 s.", "r²SCAN+rVV10 single point with band energies, 2 runs (52 atoms, 3×3×3 k-mesh): 14 s (bands at 18 k-points) and 30 s (bands at 88 k-points) on 16 vCPUs (Intel Xeon).", "r²SCAN+rVV10+SOC single point with band energies (52 atoms, 12 k-points, bands at 13 k-points): 22 s on 16 vCPUs (Intel Xeon).", "Together these used 57 vCPU-minutes."]}}